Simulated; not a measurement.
{"formula": "SrV13O18", "space_group": "P1", "property": "a calculation that gave no result", "of": {"calculation": "a slab", "settings": {"faces": 3, "most_electrons": 3000, "hybrid_electrons": 1200, "states": true, "thickness": 12, "hybrid": true}, "face": "(1 -1 1)", "cut": "1 of 2"}, "method": {"name": "a slab, for the crystal as relaxed in r²SCAN+U (U = 1 eV on V)", "program": "dft"}, "notes": ["The remaining notes are on the crystal's structure and ground state.", "In our tests on oxides, the gap in r²SCAN with a U missed measured ones by 0.5 eV on average, and was about as often too wide as too narrow.", "r²SCAN+U can choose the wrong magnetic order, or give one to a crystal that really has none.", "With a U, an order of the d orbitals can distort a crystal far more than it really does."], "structure": {"cell": {"a": 7.136, "b": 7.753, "c": 7.77, "alpha": 110.53, "beta": 107.2, "gamma": 108.67}, "sites": [["Sr", "1a", 0, 0, 0], ["V", "1a", 0.0537, 0.1978, 0.4991], ["V", "1a", 0.1024, 0.6746, 0.1858], ["V", "1a", 0.234, 0.6434, 0.584], ["V", "1a", 0.329, 0.5727, 0.943], ["V", "1a", 0.3662, 0.0501, 0.619], ["V", "1a", 0.4249, 0.5103, 0.3079], ["V", "1a", 0.4872, 0.9987, 0.989], ["V", "1a", 0.5568, 0.4887, 0.6765], ["V", "1a", 0.6064, 0.9557, 0.368], ["V", "1a", 0.6492, 0.4276, 0.052], ["V", "1a", 0.7453, 0.3729, 0.4178], ["V", "1a", 0.8635, 0.3087, 0.7937], ["V", "1a", 0.9244, 0.8115, 0.4909], ["O", "1a", 0.0399, 0.4603, 0.6765], ["O", "1a", 0.0878, 0.9371, 0.3538], ["O", "1a", 0.1522, 0.4205, 0.0463], ["O", "1a", 0.2012, 0.9016, 0.7418], ["O", "1a", 0.255, 0.3772, 0.4229], ["O", "1a", 0.3149, 0.828, 0.1012], ["O", "1a", 0.3624, 0.3302, 0.7753], ["O", "1a", 0.3889, 0.7817, 0.4429], ["O", "1a", 0.4591, 0.2623, 0.1531], ["O", "1a", 0.5135, 0.7357, 0.8428], ["O", "1a", 0.5809, 0.2197, 0.5377], ["O", "1a", 0.6148, 0.6808, 0.2202], ["O", "1a", 0.6596, 0.1625, 0.8771], ["O", "1a", 0.7246, 0.6392, 0.5692], ["O", "1a", 0.7694, 0.1123, 0.2525], ["O", "1a", 0.8339, 0.5682, 0.9308], ["O", "1a", 0.8835, 0.0635, 0.63], ["O", "1a", 0.9389, 0.5455, 0.3219]], "relaxed_in": "r²SCAN+U (U = 1 eV on V)", "starting_structure": "a calculated one from the Materials Project"}, "ground_state": {"method": "r²SCAN+U", "program": "dft", "energy_above_hull_meV_per_atom": 4, "magnetic_order": "antiferromagnetic"}, "notes_on_the_results": {"notes": ["The slab of (1 -1 1) gave no values. A run needed more time or memory than it was given.", "The remaining notes are on the crystal's structure and ground state.", "The crystal's relaxation began in space group R-3 with 32 atoms in the primitive cell, and didn't keep that symmetry."]}, "run_times": {"this_calculation": ["The learned potential PET-OMat, first guess at the structure, which DFT may not use (64 atoms): 11 s on 4 vCPUs (Intel Xeon).", "The learned potential PET-OMat, screening and relaxations of candidate slabs, 6 runs: from 10 s (at most 96 atoms) to 13 min (at most 200 atoms, 11 faces) on 16 vCPUs (AMD EPYC), summing to 25 min.", "r²SCAN+U single point, unfinished, 2 runs (320 atoms, spin-polarised, cell with vacuum): 5.9 h (28 k-points) and 6.5 h (8 k-points) on 32 vCPUs (Intel Xeon).", "r²SCAN+U single point, 5 runs (320 atoms, spin-polarised, cell with vacuum): from 36 min (8 k-points) to 3.1 h (9 k-points) on 32 vCPUs, summing to 11 h.", "r²SCAN+U single point, 3 runs (64 atoms, spin-polarised): from 3.3 min to 3.8 min (both of those: 64 k-points) on 16 vCPUs (AMD EPYC), summing to 11 min.", "r²SCAN+U single point, out of memory, 5 runs (320 atoms, spin-polarised, cell with vacuum): from 30 s (25 k-points) to 2.6 min (9 k-points) on 32 vCPUs (Intel Xeon), summing to 5.3 min.", "r²SCAN+U single point with band energies, 2 runs (64 atoms, bands at 1 k-point, spin-polarised): 45 s (12 k-points) and 97 s (32 k-points) on 16 vCPUs (AMD EPYC).", "HSE06 single point with band energies (64 atoms, 8 k-points, bands at 3 k-points, spin-polarised): 4.7 min on 32 vCPUs (AMD EPYC).", "Together these used 753 vCPU-hours."]}}